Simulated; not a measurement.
{"series": "Guests making the same hops into vacancies of amorphous Ru₅₀Zr₅₀, in which only the guest changes", "guest": "Hf", "host": "amorphous Ru₅₀Zr₅₀", "what": "One Hf atom on a site of Ru or Zr, hopping into a vacancy of that site's element beside it. A real glass needn't diffuse by vacancies, which can close up, above all when it's warm.", "method": "Plane-wave PAW DFT in our DFT code, in neutral cells at the host's own lattice, with a Gaussian smearing of 0.1 eV and no vibrational terms. r²SCAN relaxed the atoms to about 0.025 eV/Å, and ran climbing-image elastic bands to 0.06, at the one k-point (¼, ¼, ¼) and without the program's default test that a top has only one unstable direction. Its energies are single points with a search for lower electronic states, on a shifted 2×2×2 mesh, with a smooth cutoff centred on 510 eV, and are extrapolated to no smearing. PBEsol and RPBE have the same structures, scaled to the host's volume in that functional, with no relaxation or search of their own, so a very low barrier can come out negative. They start from r²SCAN's state, or for a foreign guest from V to Ni afresh, with a moment on it.", "search": "The learned potential PET-MAD-S 1.6 tried 24 random vacancies, each with up to three of its nearest like atoms. 14 stayed open at both ends of a hop with a barrier, and each took its easiest such hop. r²SCAN ran 12 of them for the host's own atom, and these are among those that it confirmed. So they aren't a fair sample of all its sites, and probably favour that atom over a guest. A guest starts from that atom's band. The potential also relaxed three bowed paths for it, and r²SCAN ran the lowest that went another way, if that was about as low. Other neighbours' hops, and the vacancy's way back round the guest, weren't tried.", "definitions": "The substitution energy is that of exchanging a host atom for the guest, with both elements as reservoirs. It and the binding count from any lower state to which the host relaxed once its atom was put back (host_settled_by_eV). A vacancy's formation energy is against its own element too. The binding is positive where the guest makes the vacancy cheaper to form. The barrier is the path's top over its start. The activation over the host's own atom is the guest's barrier, less that atom's on the same hop and less the binding. An element's reference is its crystal, relaxed in each functional: hexagonal close-packed Hf; hexagonal close-packed Ru; hexagonal close-packed Zr. A rate is (kT/h) exp(−barrier/kT), with that prefactor assumed, for a guest that is already at the start. It ignores the hop back, and so is no rate of diffusion. Neighbours lie within 0.45 Å of the sum of the two covalent radii. Charges and volumes are Bader's, and are null where the program warned of unstable basins at or beside the guest, and for Be, whose charges proved erratic. Moments are Hirshfeld's, and in a host that is otherwise no magnet a small one on the cell alone may be an artefact. atoms_near lists those within 3.6 Å of the guest, by their x, y and z from it in Å. band is at the one k-point, and gives each image's distance of the guest from its start in Å, and its energy in eV. Of the other bands, an unfinished one was usually stopped as too high, so its top is no saddle, and one to no well ends under 0.05 eV below its top. band's_warnings are the program's own codes. estimated_change_at_a_relaxed_volume_eV comes from the pressures and the bulk modulus, and isn't included in any value.", "lab_check": "This missed its check. In 14 cases in glasses of metals alone, changes between guests in the main method's mean activation over the host's own atom were set against those in measured activation energies of diffusion (Hahn et al., 1987; Dörner and Mehrer, 1991; Sharma et al., 1994; Faupel et al., 2003). They were off by a mean of 0.28 eV, or 99% of their measured size, and 3 of the 6 over 0.3 eV had the right sign. No barrier, binding, substitution energy or vacancy's energy was checked by itself.", "known_errors": "Sites differ, and one guest's barriers in one host scatter by a median 60% of their mean. A missed path leaves a barrier too high. Twice as many bowed paths from another seed moved 48 barriers by a mean of 0.000 eV (0.0% of their mean size). Going from the one k-point to the mesh moved 1309 barriers of voids and vacancies by a mean of 0.05 eV (5% of their mean size), and a 3×3×3 mesh then moved 16 voids' barriers by a mean of 0.02 eV (1% of their mean size). VASP's r²SCAN, on the same structures, differed from 23 barriers by a mean of 0.005 eV (0.5% of their mean size). The test of a top's order left 13 voids' barriers unchanged, 12 of them in metallic glasses. Three more, in trial cells of nitrides, gave no comparison, as the repeat found a lower start. No larger cell was tried.", "the_host": {"cells": "3 periodic cells with no surface, chosen from four or five for a low energy and no strong Bragg peak, though so small a cell can be partly ordered or demixed. Learned potentials quenched them from the melt (NEP89, under 1 GPa, at about 7 and 30 K/ps; PET-MAD-S 1.6 at about 50 K/ps). The learned PET-MAD-S 1.6 annealed each briefly and kept whichever of 570 or more local disturbances, swaps of unlike atoms among them, lowered it, and r²SCAN relaxed it to about zero stress. Such a glass can still settle further, and a deposited film can be more porous, less pure or crystalline.", "atoms_in_a_cell": {"Ru": 50, "Zr": 50}, "in_r²SCAN_without_spin": {"density_g_cm3": 8.82, "one_cell's_rough_bulk_modulus_GPa": 170, "states_at_the_Fermi_level_per_eV_and_atom": 0.71}}, "over_the_hops": {"on_Ru_sites": {"substitution_energy_eV": {"count": 3, "mean": {"r²SCAN": 0.8, "PBEsol": 0.66, "RPBE": 0.74}, "r²SCAN's_range": [-0.51, 1.61], "r²SCAN's_standard_error": 0.66, "methods'_agreement_beyond_0.05_eV": {"on_each_member's_sign": {"agree": 3, "disagree": 0}, "on_each_pair's_order": {"agree": 3, "disagree": 0}}}, "binding_to_the_vacancy_eV": {"count": 3, "mean": {"r²SCAN": -0.34, "PBEsol": -0.35, "RPBE": -0.31}, "r²SCAN's_range": [-0.39, -0.32], "r²SCAN's_standard_error": 0.02, "methods'_agreement_beyond_0.05_eV": {"on_each_member's_sign": {"agree": 3, "disagree": 0}, "on_each_pair's_order": {"agree": 0, "disagree": 1, "too_close_to_tell": 2}}}, "barrier_eV": {"count": 2, "mean": {"r²SCAN": 1.01, "PBEsol": 0.86, "RPBE": 0.92}, "r²SCAN's_range": [0.87, 1.16], "r²SCAN's_standard_error": 0.15, "methods'_agreement_beyond_0.05_eV": {"on_each_member's_sign": {"agree": 2, "disagree": 0}, "on_each_pair's_order": {"agree": 1, "disagree": 0}}}, "activation_over_the_host's_own_atom_eV": {"count": 2, "mean": {"r²SCAN": 0.1, "PBEsol": -0.02, "RPBE": 0.09}, "r²SCAN's_range": [-0.28, 0.47], "r²SCAN's_standard_error": 0.37, "methods'_agreement_beyond_0.05_eV": {"on_each_member's_sign": {"agree": 2, "disagree": 0}, "on_each_pair's_order": {"agree": 1, "disagree": 0}}}}, "on_Zr_sites": {"substitution_energy_eV": {"count": 1, "mean": {"r²SCAN": -0.04, "PBEsol": -0.05, "RPBE": -0.05}, "methods'_agreement_beyond_0.05_eV": {"on_each_member's_sign": {"agree": 0, "disagree": 0, "too_close_to_tell": 1}}}, "binding_to_the_vacancy_eV": {"count": 1, "mean": {"r²SCAN": -0.05, "PBEsol": -0.05, "RPBE": -0.04}, "methods'_agreement_beyond_0.05_eV": {"on_each_member's_sign": {"agree": 0, "disagree": 0, "too_close_to_tell": 1}}}, "barrier_eV": {"count": 1, "mean": {"r²SCAN": 0.4, "PBEsol": 0.37, "RPBE": 0.38}, "methods'_agreement_beyond_0.05_eV": {"on_each_member's_sign": {"agree": 1, "disagree": 0}}}, "activation_over_the_host's_own_atom_eV": {"count": 1, "mean": {"r²SCAN": 0.1, "PBEsol": 0.1, "RPBE": 0.09}, "methods'_agreement_beyond_0.05_eV": {"on_each_member's_sign": {"agree": 1, "disagree": 0}}}}}, "hops": [{"hop": 1, "cell": 1, "between_sites_of": "Ru", "no_barrier": "From both sites the guest relaxed to within 1 Å of one place, so it makes no hop between them.", "substitution_energy_eV": {"r²SCAN": -0.51, "PBEsol": -0.58, "RPBE": -0.44}, "binding_to_the_vacancy_eV": {"r²SCAN": -0.39, "PBEsol": -0.3, "RPBE": -0.26}, "barrier_of_the_host's_own_atom_eV": {"r²SCAN": 0.53, "PBEsol": 0.56, "RPBE": 0.5}, "vacancy's_formation_energy_with_no_guest_eV": {"r²SCAN": 1.42, "PBEsol": 1.46, "RPBE": 1.37}, "in_r²SCAN": {"with_no_vacancy": {"distance_from_the_site_Å": 0.9, "neighbours": {"Ru": {"count": 6, "shortest_Å": 2.63, "mean_Å": 2.93}, "Zr": {"count": 8, "shortest_Å": 3.04, "mean_Å": 3.32}}, "charge_e": 1.26, "volume_Å³": 16.0, "moment_μB": 0.0}, "at_the_start": {"neighbours": {"Ru": {"count": 4, "shortest_Å": 2.65, "mean_Å": 2.75}, "Zr": {"count": 8, "shortest_Å": 3.04, "mean_Å": 3.3}}, "charge_e": 1.04, "volume_Å³": 18.7, "moment_μB": 0.0, "atoms_near": "Ru -2.43 -0.98 -0.38; Ru 1.87 -1.58 1.08; Ru -0.01 -0.35 2.78; Ru -2.02 1.70 -1.14; Zr -1.13 -2.44 1.42; Zr 0.68 2.59 -1.49; Zr 1.72 1.64 2.08; Zr -1.28 -0.16 -2.97; Zr -2.51 0.36 2.04; Zr -0.62 -2.84 -1.69; Zr 2.51 -2.00 -1.46"}}}, {"hop": 2, "cell": 1, "between_sites_of": "Ru", "barrier_eV": {"r²SCAN": 1.16, "PBEsol": 0.92}, "end_over_start_eV": {"r²SCAN": 0.64, "PBEsol": 0.48, "RPBE": 0.51}, "substitution_energy_eV": {"r²SCAN": 1.29, "PBEsol": 1.11, "RPBE": 1.18}, "binding_to_the_vacancy_eV": {"r²SCAN": -0.33, "PBEsol": -0.48, "RPBE": -0.38}, "activation_over_the_host's_own_atom_eV": {"r²SCAN": 0.47, "PBEsol": 0.38, "RPBE": 0.45}, "barrier_of_the_host's_own_atom_eV": {"r²SCAN": 1.02, "PBEsol": 1.01}, "vacancy's_formation_energy_with_no_guest_eV": {"r²SCAN": 0.53, "PBEsol": 0.53, "RPBE": 0.5}, "log10_of_the_hop's_rate_per_s": {"100 °C": {"r²SCAN": -2.8, "PBEsol": 0.5, "RPBE": -1.0, "spread": 3.3}, "400 °C": {"r²SCAN": 4.5, "PBEsol": 6.3, "RPBE": 5.5, "spread": 1.8}}, "in_r²SCAN": {"with_no_vacancy": {"distance_from_the_site_Å": 0.3, "neighbours": {"Ru": {"count": 4, "shortest_Å": 2.46, "mean_Å": 2.84}, "Zr": {"count": 7, "shortest_Å": 2.9, "mean_Å": 3.03}}, "charge_e": 0.85, "volume_Å³": 17.0, "moment_μB": 0.0}, "at_the_start": {"neighbours": {"Ru": {"count": 4, "shortest_Å": 2.61, "mean_Å": 3.11}, "Zr": {"count": 9, "shortest_Å": 2.85, "mean_Å": 3.28}}, "charge_e": 0.54, "volume_Å³": 21.7, "moment_μB": 0.0, "atoms_near": "Ru 0.36 1.30 2.23; Ru 1.79 -2.11 0.13; Zr 2.35 1.54 0.45; Zr 0.99 -1.52 -2.28; Zr -2.06 2.22 0.36; Zr -2.94 -0.99 -0.91; Zr -0.71 -3.06 0.93; Zr 1.70 -1.26 2.54; Zr -1.73 -0.33 2.86; Ru 3.11 0.05 -1.55"}, "at_the_top": {"neighbours": {"Ru": {"count": 3, "shortest_Å": 2.66, "mean_Å": 3.09}, "Zr": {"count": 7, "shortest_Å": 2.83, "mean_Å": 3.01}}, "charge_e": 0.24, "volume_Å³": 22.8, "moment_μB": 0.0, "atoms_near": "Ru -2.62 0.47 -0.08; Zr -1.28 1.46 2.06; Zr -1.05 -0.38 -2.65; Zr 2.42 0.99 -1.38; Zr 2.41 -0.09 1.85; Zr 1.83 -2.44 -0.53; Ru 1.22 2.52 1.34; Zr -2.26 -2.06 0.51; Zr -0.16 3.02 -0.92; Ru 1.37 -1.27 -2.99"}, "moving_most_across_the_top": "the guest", "at_the_end": {"neighbours": {"Ru": {"count": 5, "shortest_Å": 2.72, "mean_Å": 2.97}, "Zr": {"count": 8, "shortest_Å": 2.77, "mean_Å": 3.24}}, "charge_e": 0.69, "volume_Å³": 20.2, "moment_μB": 0.0}, "jump_Å": 2.76, "neighbours_left_behind": 7, "other_atoms_that_moved_over_1_Å": ["Zr 1.4", "Zr 1.2"], "band": [[0.0, 0.0], [0.1, 0.18], [0.5, 0.42], [1.2, 0.82], [1.9], [2.5, 0.78], [2.8, 0.31]], "moved_with_spin": false, "rise_in_the_cell's_pressure_from_start_to_top_GPa": -0.13, "estimated_change_at_a_relaxed_volume_eV": {"barrier": 0.0}}}, {"hop": 3, "cell": 2, "between_sites_of": "Zr", "barrier_eV": {"r²SCAN": 0.4, "PBEsol": 0.37, "RPBE": 0.38}, "end_over_start_eV": {"r²SCAN": 0.05, "PBEsol": 0.0, "RPBE": 0.05}, "substitution_energy_eV": {"r²SCAN": -0.04, "PBEsol": -0.05, "RPBE": -0.05}, "binding_to_the_vacancy_eV": {"r²SCAN": -0.05, "PBEsol": -0.05, "RPBE": -0.04}, "activation_over_the_host's_own_atom_eV": {"r²SCAN": 0.1, "PBEsol": 0.1, "RPBE": 0.09}, "barrier_of_the_host's_own_atom_eV": {"r²SCAN": 0.35, "PBEsol": 0.32, "RPBE": 0.33}, "vacancy's_formation_energy_with_no_guest_eV": {"r²SCAN": 3.12, "PBEsol": 3.28, "RPBE": 2.94}, "log10_of_the_hop's_rate_per_s": {"100 °C": {"r²SCAN": 7.4, "PBEsol": 8.0, "RPBE": 7.8, "spread": 0.6}, "400 °C": {"r²SCAN": 10.1, "PBEsol": 10.4, "RPBE": 10.3, "spread": 0.3}}, "in_r²SCAN": {"with_no_vacancy": {"distance_from_the_site_Å": 0.0, "neighbours": {"Ru": {"count": 8, "shortest_Å": 2.55, "mean_Å": 2.97}, "Zr": {"count": 8, "shortest_Å": 3.13, "mean_Å": 3.38}}, "charge_e": 1.44, "volume_Å³": 14.6, "moment_μB": 0.0}, "at_the_start": {"neighbours": {"Ru": {"count": 8, "shortest_Å": 2.62, "mean_Å": 2.96}, "Zr": {"count": 6, "shortest_Å": 3.17, "mean_Å": 3.35}}, "charge_e": 1.46, "volume_Å³": 15.2, "moment_μB": 0.0, "atoms_near": "Ru 0.82 -1.98 -1.52; Ru -2.68 -0.18 -0.18; Ru -1.44 2.27 0.56; Ru 1.65 1.13 -1.99; Ru 1.77 0.00 2.32; Ru 2.96 0.94 0.21; Zr -1.83 1.27 -2.25; Zr 0.76 2.49 1.98; Zr 2.38 -2.07 0.90; Zr -1.43 -2.98 0.53; Ru 0.13 -2.14 2.57; Zr 0.45 3.14 -1.12; Ru -0.05 -0.33 -3.44"}, "at_the_top": {"neighbours": {"Ru": {"count": 7, "shortest_Å": 2.58, "mean_Å": 2.96}, "Zr": {"count": 5, "shortest_Å": 3.08, "mean_Å": 3.4}}, "charge_e": 1.44, "volume_Å³": 16.0, "moment_μB": 0.0, "atoms_near": "Ru -2.17 -0.31 -1.36; Ru -0.86 2.42 -0.64; Ru 0.86 -2.15 1.29; Ru 2.56 0.13 1.15; Ru 0.60 0.14 2.98; Zr 1.38 2.63 0.82; Zr -0.78 -3.04 -0.78; Ru 1.26 -1.78 -2.65; Zr -1.33 1.89 2.55; Ru -3.18 1.35 0.78; Zr 2.97 -1.92 -0.42"}, "moving_most_across_the_top": "the guest", "at_the_end": {"neighbours": {"Ru": {"count": 8, "shortest_Å": 2.62, "mean_Å": 2.86}, "Zr": {"count": 5, "shortest_Å": 3.15, "mean_Å": 3.35}}, "charge_e": 1.47, "volume_Å³": 15.0, "moment_μB": 0.0}, "jump_Å": 2.36, "neighbours_left_behind": 8, "other_atoms_that_moved_over_1_Å": [], "band": [[0.0, 0.0], [0.1, 0.06], [0.6, 0.22], [1.4, 0.37], [1.8, 0.3], [2.2, 0.17], [2.4, 0.14]], "moved_with_spin": false, "rise_in_the_cell's_pressure_from_start_to_top_GPa": -0.09, "estimated_change_at_a_relaxed_volume_eV": {"barrier": -0.01}}}, {"hop": 4, "cell": 3, "between_sites_of": "Ru", "barrier_eV": {"r²SCAN": 0.87, "PBEsol": 0.8, "RPBE": 0.81}, "end_over_start_eV": {"r²SCAN": 0.46, "PBEsol": 0.45, "RPBE": 0.36}, "substitution_energy_eV": {"r²SCAN": 1.61, "PBEsol": 1.45, "RPBE": 1.48}, "binding_to_the_vacancy_eV": {"r²SCAN": -0.32, "PBEsol": -0.28, "RPBE": -0.29}, "activation_over_the_host's_own_atom_eV": {"r²SCAN": -0.28, "PBEsol": -0.42, "RPBE": -0.28}, "barrier_of_the_host's_own_atom_eV": {"r²SCAN": 1.46, "PBEsol": 1.49, "RPBE": 1.38}, "vacancy's_formation_energy_with_no_guest_eV": {"PBEsol": 0.85, "RPBE": 0.92}, "log10_of_the_hop's_rate_per_s": {"100 °C": {"r²SCAN": 1.2, "PBEsol": 2.1, "RPBE": 2.0, "spread": 0.9}, "400 °C": {"r²SCAN": 6.7, "PBEsol": 7.2, "RPBE": 7.1, "spread": 0.5}}, "in_r²SCAN": {"with_no_vacancy": {"distance_from_the_site_Å": 0.3, "neighbours": {"Ru": {"count": 4, "shortest_Å": 2.57, "mean_Å": 2.85}, "Zr": {"count": 8, "shortest_Å": 2.88, "mean_Å": 3.04}}, "charge_e": 0.45, "volume_Å³": 18.2, "moment_μB": 0.0}, "at_the_start": {"neighbours": {"Ru": {"count": 3, "shortest_Å": 2.54, "mean_Å": 2.82}, "Zr": {"count": 8, "shortest_Å": 2.87, "mean_Å": 3.02}}, "charge_e": -0.1, "volume_Å³": 21.7, "moment_μB": 0.0, "atoms_near": "Ru 0.47 2.42 0.60; Ru -2.16 1.40 0.32; Zr 2.13 0.55 1.84; Zr 0.60 1.92 -2.05; Zr -2.42 -1.27 1.06; Zr -1.94 -0.24 -2.19; Zr 0.69 -2.27 1.79; Zr 2.39 -1.08 -1.55; Zr -0.79 0.44 3.05; Ru 2.89 1.43 -0.75; Zr -0.60 -2.99 -1.44"}, "at_the_top": {"neighbours": {"Ru": {"count": 3, "shortest_Å": 2.69, "mean_Å": 3.08}, "Zr": {"count": 9, "shortest_Å": 2.7, "mean_Å": 3.25}}, "charge_e": 0.17, "volume_Å³": 22.8, "moment_μB": 0.0, "atoms_near": "Ru 2.07 1.71 0.10; Zr -0.45 2.42 -1.12; Zr 1.84 -2.27 0.07; Ru -0.43 2.60 1.51; Zr -2.70 0.14 -1.40; Zr 1.28 0.84 2.64; Zr -1.44 -2.76 -0.62; Zr -0.11 -2.00 2.72; Zr -2.92 -0.73 1.76; Ru -2.80 1.82 1.09"}, "moving_most_across_the_top": "the guest", "at_the_end": {"neighbours": {"Ru": {"count": 3, "shortest_Å": 2.54, "mean_Å": 2.88}, "Zr": {"count": 9, "shortest_Å": 2.82, "mean_Å": 3.23}}, "charge_e": 0.31, "volume_Å³": 21.7, "moment_μB": 0.0}, "jump_Å": 2.86, "neighbours_left_behind": 5, "other_atoms_that_moved_over_1_Å": ["Zr 1.4"], "band": [[0.0, 0.0], [0.1, 0.14], [0.1, 0.08], [0.0, 0.36], [0.1, 0.47], [0.6, 0.77], [1.2, 0.89], [1.9, 0.76], [2.4, 0.63], [2.7, 0.49], [2.9, 0.41]], "other_bands'_tops_eV": ["1.72"], "moved_with_spin": false, "rise_in_the_cell's_pressure_from_start_to_top_GPa": -0.09, "estimated_change_at_a_relaxed_volume_eV": {"barrier": 0.0}}, "notes_on_the_results": {"doubts": ["At the end, a host atom lies over 1 Å from its place in the hop of the host's own atom."]}}], "run_times": ["r²SCAN relaxations and elastic bands in our DFT code, for a hop into a vacancy, 5 runs (99 atoms): 28 to 111 s each on one H100.", "searches for lower electronic states, and single points in r²SCAN, PBEsol and RPBE, in our DFT code, 6 runs (99 to 100 atoms): 42 to 120 s each on one H200.", "a search for paths on the learned potential PET-MAD-S 1.6, 4 runs (99 atoms): 546 to 947 s each on 4 vCPUs (AMD EPYC, Intel Xeon).", "searches for lower electronic states, and single points in r²SCAN, PBEsol and RPBE, in our DFT code, 9 runs (99 to 100 atoms): 42 to 136 s each on one H100.", "r²SCAN relaxations in our DFT code, of a guest on the host's site, 4 runs (100 atoms): 192 to 421 s each on 8 vCPUs (AMD EPYC 9755).", "r²SCAN relaxations and elastic bands in our DFT code, for a hop into a vacancy, 3 runs (99 atoms): 30 to 33 s each on one H200.", "r²SCAN relaxation of an element's crystal in our DFT code, 3 runs (2 atoms): 12 to 15 s each on 8 vCPUs (AMD EPYC).", "PBEsol relaxation of an element's crystal in our DFT code, 3 runs (2 atoms): 8 to 10 s each on 8 vCPUs (AMD EPYC).", "RPBE relaxation of an element's crystal in our DFT code, 3 runs (2 atoms): 8 to 11 s each on 8 vCPUs (AMD EPYC)."]}